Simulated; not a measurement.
{"step": "cyclo[C(CH3)(NCH3)N(CH3)SiH]* → cyclo[C(CH3)(NCH3)N(CH3)Si]* + H*", "face": "Co(0001)", "about": "Part of a network of reactions for the thermal atomic layer deposition of Co on itself. The slab was cut from the crystal at rev-vdW-DF2's lattice (a = 2.478, c = 4.003 Å), and is 6.0 Å thick, with its lowest 50% of atoms held. It's a magnet in rev-vdW-DF2, with up to 1.7 μB on an atom, and the learned potentials that proposed its structures take no spin. In rev-vdW-DF2's tests of this slab with Cl, CO and an adatom, a finer k-mesh than the energies' moved an energy of adsorption by up to 0.02 eV (1.2%), a wider cell (where the site was the same) by 0.01 eV (0.7%), and more held layers by 0.02 eV (0.9%), where the percentages are of those energies' mean size. r²SCAN+rVV10 makes the clean slab a stronger magnet than rev-vdW-DF2 does (1.80 μB an atom against 1.67), and can stand apart on it: counted from CH₄ and H₂, it puts a C atom 0.67 eV higher, against at most 0.13 on the pure metals without spin.", "method": "Plane-wave PAW DFT in our DFT code. rev-vdW-DF2 made the structures and vibrations, from starts that learned potentials proposed, and r²SCAN+rVV10, optB88-vdW and RPBE are single points on those structures. optB88-vdW is close kin to rev-vdW-DF2, so their agreement shows little, and RPBE has no dispersion, so it binds large fragments too weakly. A star marks what is adsorbed. Each fragment is alone in its cell on a clean face, where a film that grows is crowded and rough. Energies are electronic, with no zero-point energy unless they say so. The slab is Co64, with its lowest 32 atoms held, in a cell of 0.85 nm² by 22.5 Å, with a dipole correction. Its k-mesh is 2×2 shifted for structures and 3×3 shifted for energies, which are extrapolated from a Gaussian smearing of 0.2 eV. Each energy had a search for lower electronic states. rev-vdW-DF2's also tested for a magnet, and the other methods have spin only where it found one. Wavenumbers are with the slab held still, so by the reduced mass the stretch of a bond to one of its atoms is too low, by up to about half where that atom is much the lighter. Reactants and products are each at their lowest found, and apart, from runs that aren't among those timed here. Atoms count as bonded within 1.22 times the sum of their covalent radii plus 0.1 Å, and hollows of different stacking aren't told apart.", "search": "The learned potential PET-MAD began 18 scans and 40 guesses with the bonds half made, and refined the lowest. A second search began from a low pose of cyclo[C(CH3)(NCH3)N(CH3)SiH]* that DFT had relaxed. DFT tried 1 of the lowest paths, and a lower one may exist. Moves between sites and conformers are taken to be faster than the step. One calculator jumped between all these structures, which is the likely cause of any warning on its trajectory's energy.", "known_errors": ["Against 15 barriers of small molecules on Ru, Rh, Ir and NiAl, derived from measurements (three are those of functionals that match molecular beams, one of them RPBE), the mean absolute error was 0.41 eV (46% of the mean size) in rev-vdW-DF2, 0.50 (55%) in r²SCAN+rVV10, 0.35 (39%) in optB88-vdW and 0.16 (18%) in RPBE. On average rev-vdW-DF2 put the 7 from the gas 0.56 eV (77%) too low, the 5 splittings on the surface 0.29 eV (31%) too low and the 3 recombinations 0.28 eV (22%) too high. In rev-vdW-DF2, 29 differences between them of over 0.2 eV (0.87 on average) were 58% off, and 86% had the right sign. So rev-vdW-DF2 missed our pass mark (0.2 eV and 25%, with differences under 50% off and 85% right in sign). RPBE met it. Trends between faces are barely tested. No measured case had a halogen, a precursor or a large ligand, or was on Mo or a silicide.", "A random 162 steps were searched again on PET-MAD alone, about three times as hard and from another seed. In rev-vdW-DF2 its top was over 0.1 eV lower (about 14% of a typical barrier) in 24, and that much higher in 11. Only 10 of the lower ones were converged saddles that lead to the products, and those were at most 0.5 eV lower.", "As a test of the program alone, VASP made r²SCAN+rVV10 single points on the same structures for 1099 steps of smaller fragments without spin. Its barriers differed from our DFT code's by a mean 0.004 eV (0.6% of their mean size), and by at most 0.03."], "outcome": "In DFT a rough band between a minimum of the reactants and one of the products showed no saddle above both, so the top is the highest minimum on it.", "top_above_the_reactants_eV": {"rev-vdW-DF2": 0.0, "r²SCAN+rVV10": -0.01, "optB88-vdW": 0.0, "RPBE": -0.01, "range": "0.01 eV, of values near zero (0.01 eV without RPBE)"}, "reaction_energy_eV": {"rev-vdW-DF2": -0.4, "r²SCAN+rVV10": -0.36, "optB88-vdW": -0.4, "RPBE": -0.4, "range": "0.04 eV, 10% of their mean size (0.04 eV without RPBE)", "signs": "agree"}, "rates": {"about": "By transition-state theory, at kT/h over the highest in free energy of the top and the two sides, with no tunnelling, diffusion or count of equivalent paths. Where two fragments meet, a constant is per site, and is to be multiplied by both coverages. The adsorbate's atoms vibrate harmonically on a rigid slab, with imaginary modes and those under 50 cm⁻¹ raised to that, which understates the entropy of what is loosely bound.", "°C": [200, 300, 400], "forward": {"rev-vdW-DF2_zero_point_change_to_the_top_eV": 0.0, "rev-vdW-DF2_prefactor_over_the_top_at_300_°C_per_s": "1.2e+13", "log10_rate_constant_per_s": {"rev-vdW-DF2": [13.0, 13.0, 13.1], "r²SCAN+rVV10": [13.0, 13.1, 13.1], "optB88-vdW": [13.0, 13.1, 13.1], "RPBE": [13.0, 13.1, 13.1], "range": [0.0, 0.1, 0.0], "range_without_RPBE": [0.0, 0.1, 0.0]}}, "backward": {"rev-vdW-DF2_zero_point_change_to_the_top_eV": -0.02, "rev-vdW-DF2_prefactor_over_the_top_at_300_°C_per_s": "1.8e+13", "log10_rate_constant_per_s": {"rev-vdW-DF2": [9.0, 9.9, 10.5], "r²SCAN+rVV10": [9.5, 10.3, 10.8], "optB88-vdW": [9.1, 9.9, 10.5], "RPBE": [9.1, 9.9, 10.5], "range": [0.5, 0.4, 0.3], "range_without_RPBE": [0.5, 0.4, 0.3]}}}, "in_rev-vdW-DF2": {"apart": {"cyclo[C(CH3)(NCH3)N(CH3)SiH]*": "N to 2 Co; C to 1 Co; Si to 3 Co; H to 1 Co", "cyclo[C(CH3)(NCH3)N(CH3)Si]*": "N to 2 Co; C to 1 Co; Si to 3 Co", "H*": "H to 3 Co"}, "along_the_path": {"before": {"eV_against_the_top_on_the_structures_mesh": 0.0, "parting_Si11–H12_Å": 1.76, "bonded": "N to 2 Co; C to 1 Co; Si to 3 Co; H to 1 Co"}, "top": {"eV_against_the_top_on_the_structures_mesh": 0.0, "parting_Si11–H12_Å": 1.76, "bonded": "N to 2 Co; C to 1 Co; Si to 3 Co; H to 1 Co"}, "after": {"eV_against_the_top_on_the_structures_mesh": -0.34, "parting_Si11–H12_Å": 2.98, "bonded": "N to 2 Co; C to 1 Co; Si to 3 Co; H to 3 Co"}}, "at_the_top": {"bonds_to_the_slab_Å": {"N5–Co(s)": [1.96, 2.02], "C6–Co(s)": [2.09], "Si11–Co(s)": [2.15, 2.19, 2.31], "H12–Co(s)": [1.6]}, "own_bonds_Å": {"C1–N5": 1.48, "N5–C6": 1.46, "C6–C7": 1.53, "C6–Si11": 2.3, "Si11–H12": 1.76, "C6–N13": 1.49, "Si11–N13": 1.7, "N13–C14": 1.45}, "bader_charge_e": -0.21, "bader_charges_e": {"C1": 0.3, "N5": -1.0, "C6": 0.4, "C7": 0.01, "Si11": 1.5, "N13": -1.45, "C14": 0.37}, "work_function_eV": {"clean": 5.21, "with_it": 3.84}, "d_band_centre_of_the_bonded_atoms_when_clean_eV": -1.39, "moment_of_the_cell_μB": {"clean": 106.89, "with_it": 104.07}, "largest_move_of_a_slab_atom_Å": 0.14, "wavenumbers_cm-1": "77 113 114 130 157 179 188 220 231 245 250 271 291 308 319 350 453 507 614 654 696 769 799 980 998 1036 1060 1070 1095 1118 1144 1228 1332 1372 1389 1401 1403 1426 1433 1435 1460 1521 2841 2881 2901 2912 2945 2958 2962 3001 3002", "structure_Å": "C1 0.00 0.00 2.76; H2 -0.84 0.59 2.35; H3 -0.42 -0.79 3.42; H4 0.63 0.68 3.35; N5 0.78 -0.59 1.66; C6 1.90 -1.43 2.09; C7 1.52 -2.75 2.74; H8 2.41 -3.38 2.90; H9 0.79 -3.32 2.13; H10 1.03 -2.59 3.72; Si11 3.97 -0.54 1.62; H12 5.26 -1.74 1.66; N13 2.90 -0.73 2.93; C14 3.01 -0.85 4.37; H15 3.80 -0.17 4.72; H16 2.07 -0.56 4.87; H17 3.27 -1.87 4.70; Co(s) 0.04 -1.46 0.07; Co(s) 1.31 0.63 0.14; Co(s) 2.55 -1.55 0.10; Co(s) 3.81 0.78 -0.07; Co(s) 5.13 -1.56 0.07"}}, "run_times": ["a search for a fragment's poses with the learned potential PET-MAD (81 atoms): 1,121 s on 16 vCPUs (Intel Xeon).", "a search for a step's saddles with the learned potential PET-MAD, 2 runs (81 atoms): 853 to 1,061 s each on 16 vCPUs (AMD EPYC, Intel Xeon).", "rev-vdW-DF2 search for a saddle and its ends in our DFT code, with the learned potential PET-MAD choosing the steps, 2 runs (81 atoms): 1,016 to 1,123 s each on 16 vCPUs (AMD EPYC, Intel Xeon).", "rev-vdW-DF2 relaxation of a slab in our DFT code (64 atoms): 82 s on 16 vCPUs (Intel Xeon).", "rev-vdW-DF2 single point on a slab in our DFT code, with a search for lower electronic states, 3 runs (64 to 81 atoms): 138 to 294 s each on 16 vCPUs (Intel Xeon).", "r²SCAN+rVV10 single point on a slab in our DFT code, with a search for lower electronic states, 2 runs (64 to 81 atoms): 241 to 537 s each on 16 vCPUs (AMD EPYC, Intel Xeon).", "optB88-vdW single point on a slab in our DFT code, with a search for lower electronic states, 2 runs (64 to 81 atoms): 269 to 277 s each on 16 vCPUs (Intel Xeon).", "RPBE single point on a slab in our DFT code, with a search for lower electronic states, 2 runs (64 to 81 atoms): 124 to 155 s each on 16 vCPUs (AMD EPYC).", "rev-vdW-DF2 force constants of an adsorbate by finite differences in our DFT code, 3 runs (81 atoms): 874 to 1,241 s each on 16 vCPUs (Intel Xeon)."]}